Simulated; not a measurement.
{"film": "amorphous InGaZnO₄ (cooled at 3 K/ps)", "defect": "one H in an oxygen vacancy", "method": "Plane-wave PAW DFT in VASP 6.6.1, with the potentials In_d, Ga_d_GW, Zn, O and H, at 450 eV, in a periodic amorphous cell of about 72 metal atoms, made self-consistent at the one k-point (¼, ¼, ¼). Each run begins with a rough one in PBEsol, which in a charged cell gives a BRMIX warning, as it starts from neutral atoms. Every run is a single point at a structure that r²SCAN relaxed in our DFT code, in a cell that a learned potential had quenched. A defect's structure is a minimum from a search about one site. It needn't be the lowest there, nor its charge the stable one. The cell has one defect for about 100 O, and a uniform background cancels any charge. Its O are matched to the perfect film's by the least movement, which also names any vacant site, and a distance from the defect is from the nearest of that site and its H. r²SCAN and LAK are meta-GGAs, and HSE06 is a screened hybrid. A quadrupole coupling, as NMR sees it, is C_Q = eQV_zz/h, where V_zz is the largest principal value in size of the electric field gradient at the nucleus, with the atoms at rest and no spin. η is that tensor's asymmetry, from 0 to 1, and near 1 the sign of C_Q means little. Q is 2.85783 for ²H, −25.58 for ¹⁷O, 772 for ¹¹⁵In, 107 for ⁷¹Ga and 122 for ⁶⁷Zn, in mb (Pyykkö, Mol. Phys. 116, 1328, 2018), the last good to 8%. The cores are frozen, so their polarisation is left out. The atoms described are any H, any hydroxyl's O, the nearest metal to any H on metal and, where electrons are trapped, the nearby metal or pair of metals whose spheres gain most s electrons in r²SCAN. Beside an H, those must also match the metals that hold the electrons in our DFT code. If that leaves no O or no metal, the most changed one is added, which is that within 4 Å whose 1s level the defect moves most, up or down. In, Ga and Zn count as bonded to O within 2.65, 2.35 and 2.5 Å, and to H within 2.45, 2.2 and 2.25, and H to O within 1.3.", "film's_making": "The film is modelled by 8 cubic, periodic and stoichiometric cells of 168 atoms, with no surface and no hydrogen of their own. A learned potential cooled each from a melt, at 3 K/ps from 1,900 to 700 K, at no pressure. r²SCAN relaxed the cells to zero pressure, though a cube keeps a shear stress of about 1 GPa, and aged them: it put a vacancy (neutral, and +2) or a proton at each O, or a hydride beside each metal atom, relaxed, undid that and relaxed again, and kept any form that was over 0.04 eV lower with no O–O or metal–metal bond. A wider search can still find lower ones. A sputtered or ALD film isn't made so, and its structure may differ.", "known_errors": "Against PySCF's r²SCAN with all electrons in 11 small molecules, the gradients at In, Ga and Zn were on average 10 to 12% too small with the usual potentials, and 2 to 4% with semicore ones, which free the next s and p shells. With either they were about 4% too small at O, and 3% too large at H. In four cells of amorphous InGaZnO₄, semicore potentials raised In's by 10%, Ga's by 9% and Zn's by 4%. No value here is corrected for that. In five defects' cells with the usual potentials, a cutoff of 600 eV or four k-points moved an element's in r²SCAN by under 1% on average. No larger cell was tried, and no second code has repeated a film.", "lab_check": "Against seven measured couplings of Zn, Ga and O in crystalline oxides and hydroxides, r²SCAN's median miss was 20%, which misses our bar of 15%, LAK's 20% and HSE06's 18%. r²SCAN's were 20 to 26% too small at three Ga, 43% at the one Zn, and up to 17% too large at three O. With semicore potentials, which we tried afterwards, its median miss was 18%. We found none at In or H, or in a film.", "series": "Quadrupole couplings: single H atoms in oxygen vacancies in amorphous InGaZnO₄ (cooled at 3 K/ps)", "cell": {"name": "cell 2, site 92", "atoms_with_no_defect": "In24 Ga24 Zn24 O96", "side_Å": 12.95, "film's_density_g/cm³": 5.88}, "charge": "−1", "hydrogen_is": "H on metal", "metals_about_the_vacant_site_in_the_perfect_film": "In2Zn", "atoms_within_4_Å_of_the_defect_or_described_below,_by_their_numbers_in_this_cell,_xyz_in_Å": "the vacant site: 0.31 -1.19 -1.29; H 167: 0.00 0.00 0.00; Zn 56: 0.08 0.77 -1.40; In 23: 0.29 -2.34 -2.65; In 0: -0.75 -1.81 0.04; O 147: 1.06 -0.14 -3.02; O 83: 1.80 0.95 1.07; O 87: -2.50 -0.36 -0.26; Zn 48: 1.87 -0.71 1.86; O 115: 0.69 -2.17 1.64; O 72: 1.90 1.80 -1.45; Ga 25: 2.72 0.29 -2.27; O 139: -1.51 1.50 -2.17; O 89: -1.30 2.71 0.75; O 107: 3.44 -0.99 -1.06; O 86: 2.26 -2.89 -3.10; O 142: -2.37 -3.03 -0.92; In 13: 0.92 1.98 2.58; O 100: -2.05 -1.93 1.97; Ga 45: 3.31 -2.84 -1.61; In 19: -2.89 1.86 -0.55; Zn 66: 2.83 2.28 0.16; O 96: -0.74 -2.85 -4.38; O 124: 0.79 0.07 3.58; Ga 44: -3.38 -1.56 -1.37; In 3: -3.35 -0.21 1.66; O 109: 2.79 -3.83 -0.21; O 73: -2.20 0.89 2.97; O 155: -0.19 -5.03 -1.49; In 5: -0.49 -1.72 3.48; O 85: -3.18 -1.49 -3.16", "about_this_form": ["A wider search in r²SCAN has since found a lower form at this site and charge.", "Its H is bonded as at charge +1, and metals nearby trap the two further electrons. Except in Ga-rich films with no In, such forms nearly always lie over their site's form at +1 in HSE06, even with the Fermi level at the conduction edge."], "nuclei": [{"nucleus": "²H of atom 167", "is": "an H on metal", "neighbours_(and_how_many_O_each_metal_has)": "Zn at 1.60 Å (3 O), In at 1.96 Å (4 O); nearest O at 2.30 and 2.53 Å", "C_Q_MHz": {"r²SCAN": 0.065, "LAK": 0.067, "HSE06": 0.067}, "η": {"r²SCAN": 0.33, "LAK": 0.33, "HSE06": 0.32}}, {"nucleus": "¹⁷O of atom 83", "is": "the most changed O within 4 Å", "neighbours_(and_how_many_O_each_metal_has)": "Zn at 1.84 Å (4 O), Zn at 1.91 Å (4 O), In at 2.03 Å (5 O)", "from_the_defect_Å": 2.3, "in_the_perfect_film": "Zn at 1.91 Å (4 O), Zn at 1.97 Å (4 O), In at 2.08 Å (5 O), In at 2.56 Å (6 O)", "moved_from_there_Å": 1.5, "in_the_perfect_film_in_r²SCAN": {"C_Q_MHz": 3.48, "η": 0.94}, "C_Q_MHz": {"r²SCAN": 4.76, "LAK": 4.59, "HSE06": 4.96}, "η": {"r²SCAN": 0.38, "LAK": 0.39, "HSE06": 0.37}}, {"nucleus": "⁶⁷Zn of atom 56", "is": "the nearest metal to an H on metal", "neighbours": "O at 1.91, 2.09 and 2.09 Å; H at 1.60 Å; nearest metal Ga at 2.82 Å", "from_the_defect_Å": 1.6, "in_the_perfect_film": "O at 1.95, 1.97, 1.99 and 2.07 Å; nearest metal Ga at 2.98 Å", "moved_from_there_Å": 0.34, "in_the_perfect_film_in_r²SCAN": {"C_Q_MHz": -19.6, "η": 0.8}, "C_Q_MHz": {"r²SCAN": 26.7, "LAK": 27.4, "HSE06": 27.2}, "η": {"r²SCAN": 0.59, "LAK": 0.59, "HSE06": 0.6}}, {"nucleus": "¹¹⁵In of atom 23", "is": "a metal with a share of the trapped electrons", "neighbours": "O at 2.07, 2.10 and 2.36 Å; nearest metal In at 2.93 Å", "from_the_defect_Å": 1.79, "in_the_perfect_film": "O at 2.01, 2.03, 2.06 and 2.12 Å; nearest metal Ga at 3.32 Å", "moved_from_there_Å": 0.68, "s_electrons_gained_in_r²SCAN": 0.16, "in_the_perfect_film_in_r²SCAN": {"C_Q_MHz": -297, "η": 0.86}, "C_Q_MHz": {"r²SCAN": 387, "LAK": 390, "HSE06": 408}, "η": {"r²SCAN": 0.7, "LAK": 0.76, "HSE06": 0.73}}, {"nucleus": "¹¹⁵In of atom 0", "is": "a metal with a share of the trapped electrons", "neighbours": "O at 2.19, 2.24, 2.29 and 2.33 Å; H at 1.96 Å; nearest metal In at 2.93 Å", "from_the_defect_Å": 1.81, "in_the_perfect_film": "O at 2.05, 2.11, 2.15, 2.19, 2.21 and 2.56 Å; nearest metal Ga at 2.96 Å", "moved_from_there_Å": 0.31, "s_electrons_gained_in_r²SCAN": 0.07, "in_the_perfect_film_in_r²SCAN": {"C_Q_MHz": 316, "η": 0.28}, "C_Q_MHz": {"r²SCAN": 137, "LAK": 142, "HSE06": 145}, "η": {"r²SCAN": 0.37, "LAK": 0.37, "HSE06": 0.4}}], "other_atoms_within_4_Å": {"columns": "the atom (and its neighbours), its distance from the defect in Å, C_Q in MHz in the perfect film in r²SCAN, the same here in r²SCAN, LAK and HSE06, and η here in r²SCAN", "rows": ["O 147 (In2GaZn, was In2Ga) 2.16 5.61 3.22 3.04 3.31 0.53", "O 87 (In3Ga) 2.53 -2.47 -3.15 -3.07 -3.19 0.07", "Zn 48 (4 O) 2.73 32.6 34.6 35.2 35.3 0.62", "O 115 (In2Zn2) 2.81 -2.40 1.87 1.79 1.93 0.86", "O 72 (GaZn3) 2.99 3.22 3.15 3.08 3.17 0.40", "Ga 25 (4 O) 2.99 -12.2 17.0 17.0 17.6 0.92", "O 139 (In3Zn) 3.05 -2.74 -2.16 -2.07 -2.15 0.28", "O 89 (InGaZn) 3.10 4.07 4.06 3.80 4.21 0.73", "O 107 (Ga3) 3.14 6.29 6.24 5.86 6.45 0.63", "O 86 (In2Ga) 3.17 4.29 4.43 4.02 4.72 0.33", "O 142 (InGa2) 3.27 5.08 5.25 4.95 5.44 0.79", "In 13 (5 O) 3.38 -279 -395 -393 -421 0.57", "O 100 (In3Ga) 3.44 -2.40 -1.86 -1.86 -1.85 0.37", "Ga 45 (4 O) 3.44 -16.4 -19.1 -19.3 -20.0 0.71", "In 19 (6 O) 3.48 137 -141 -140 -150 0.88", "Zn 66 (4 O) 3.64 -31.6 30.3 30.7 31.1 0.89", "O 96 (In2Zn) 3.66 4.86 4.62 4.32 4.79 0.84", "O 124 (In2GaZn) 3.67 2.80 2.96 2.77 3.12 0.33", "Ga 44 (4 O) 3.71 19.1 16.6 16.5 17.0 0.85", "In 3 (5 O) 3.74 -121 -74 -75 -80 0.19", "O 109 (GaZn3) 3.79 -3.18 -3.90 -3.68 -4.06 0.37", "O 73 (InGaZn) 3.81 3.68 3.73 3.43 3.92 0.26", "O 155 (InGaZn) 3.88 4.56 3.96 3.74 4.14 0.43", "In 5 (6 O) 3.92 -170 -137 -136 -144 0.91", "O 85 (InGaZn) 3.97 4.94 4.77 4.47 4.98 0.29"]}, "run_times": ["r²SCAN ground state, with core levels and field gradients, in VASP, 2 runs (168 atoms): 582 to 777 s each on 16 vCPUs (AMD EPYC, Intel Xeon).", "LAK ground state, with core levels and field gradients, in VASP (168 atoms): 1,028 s on 16 vCPUs (AMD EPYC).", "HSE06 ground state, with core levels and field gradients, in VASP (168 atoms): 4,594 s on 16 vCPUs (AMD EPYC)."]}